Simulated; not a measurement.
{"material": "amorphous SiO₂/largely crystalline HfO₂ with an oxide layer of 75% Be and 25% Ta", "family": "dipole layers between amorphous silica and largely crystalline hafnia", "design": {"dopant": "Be", "codopant": "Ta", "share": 25}, "added_cations_1e14_per_cm2": {"Be": 5.44, "Ta": 1.81}, "method": "Learned potentials made this structure. NEP89 quenched the two films, and PET-MAD relaxed them, and then, with every mass set to 25 u, melted the middle of the stack at 5000 K, held it at 3200 K for 4.5 ps, cooled it to 1400 K in 9 ps and then to 100 K, and relaxed it. r²SCAN at 500 eV (PAW, Γ point, dipole correction) then relaxed it for up to 12 steps, towards 0.12 eV/Å. Atoms tagged 0 stayed where the potentials put them, and those tagged 2 moved as one body. The undoped stacks' and crystalline oxides' values were calculated beforehand in the DFT code, with the same PAW files. A threshold shift is the vacuum step of a blank, which is the same stack with a layer of HfO₂, less this stack's.", "check_against_measurements": "This method missed its check: for six elements, differences between mean shifts were 0.32 V off, where 0.25 was allowed and predicting no change gives 0.44. That supports a large change's direction, and not its size. The other quantities are unchecked. No measured shift was compared for Be.", "limits": "There is no silicon channel, gate metal or fixed charge, and the layer was put at the interface by hand. The potentials have no explicit long-range electrostatics. PET-MAD's energies favour large dipoles more than r²SCAN's do, so it probably exaggerates differences between layers. The slab's free faces can set its gap. The melt's height is fixed by an assumed volume for each oxide, which the added thickness mostly repeats.", "note": "This is one small glass. Its step scatters from glass to glass by 0.6 to 1.2 V, depending on the layer, so only the mean of many is a prediction. A state's shares are as the DFT code divides it among the atoms, and another division would give other shares.", "zero_of_the_shifts": "The blank only adds HfO₂ to HfO₂, which should shift nothing, yet its vacuum step lies 0.26 ± 0.05 V from that of the stack with no layer, for an unknown cause. So the zero of these shifts is unsure by about that much, and those from the blank were mostly more negative than the measured ones.", "threshold_shift_of_all_cells_V": {"mean": 0.172, "standard_error": 0.075, "cells": 128, "mean_from_the_stack_with_no_layer": 0.437}, "r2SCAN": {"vacuum_step_hafnia_less_silica_eV": -0.854, "slab_gap_eV": 4.334, "highest_filled_state_shares": {"O": 0.95, "Si": 0.01, "Hf": 0.02, "Be": 0.01, "Ta": 0.0}, "lowest_empty_state_shares": {"O": 0.38, "Si": 0.0, "Hf": 0.55, "Be": 0.0, "Ta": 0.06}, "threshold_shift_V": -0.563, "largest_force_left_eV_per_angstrom": 0.107, "dopants": {"Be": {"effective_coordination_number": 3.43, "oxygen_bond_angstrom": 1.592, "share_of_its_oxygens_on_Si": 0.48, "share_of_its_oxygens_on_Hf": 0.62}, "Ta": {"effective_coordination_number": 4.47, "oxygen_bond_angstrom": 1.9, "share_of_its_oxygens_on_Si": 0.11, "share_of_its_oxygens_on_Hf": 0.67}}, "Si_O_Si_bridges": 41, "oxygens_on_one_Si": 14, "O_O_bonds": 0}, "structure_from_the_learned_potentials": {"cell_angstrom": [10.5, 10.5, 28.0], "elements": "O O O O O O Si O O O O O Si Si O O Si O O Si O O Si Si O O O Si O Si Si O O O O O Si O O O Si O O Si Si Si O Si Si Si Si Si O O Si Si O O O O O Si O O Si O O O O O O O Hf O Hf Hf O Hf Hf Hf O Hf O O O O O O O Hf Hf O Hf Hf O O O O Hf O O O Hf O O O O Hf O O O O O Hf O O O Hf Hf Hf O Hf O O O Hf Hf O O O O O O O O O O Hf Hf O O O Hf O O Be O Ta O Be Be O Be O O Be O O Ta O O O Be", "tags": "1101110100001111010000111111010101100110101000101111100111111001100000012111212122221221212121112122112121121112211121111222212211221222212111221111111111111111111", "positions_angstrom": [[0.357, 2.965, 14.296], [3.443, 6.888, 17.355], [5.738, 10.232, 6.164], [5.192, 4.103, 12.512], [2.934, 3.231, 11.33], [2.305, 9.374, 9.409], [6.43, 6.566, 7.393], [1.394, 5.038, 15.523], [1.25, 0.537, 7.278], [0.655, 1.933, 5.157], [3.642, 8.702, 6.603], [6.142, 5.999, 8.914], [6.029, 2.804, 13.009], [5.002, 6.564, 9.894], [10.054, 1.357, 8.93], [5.881, 7.345, 11.033], [0.728, 7.141, 7.794], [2.209, 1.661, 9.366], [9.621, 7.134, 5.247], [8.644, 1.46, 8.132], [10.139, 5.967, 7.551], [3.02, 0.403, 5.485], [4.354, 3.872, 11.123], [8.892, 6.619, 13.261], [6.276, 2.847, 14.58], [9.29, 0.142, 12.64], [10.298, 6.75, 12.531], [1.401, 6.641, 12.79], [0.461, 9.756, 5.052], [6.656, 7.031, 12.436], [0.999, 1.764, 8.314], [4.161, 5.349, 10.493], [2.16, 6.698, 7.141], [0.788, 7.299, 9.383], [5.334, 2.905, 10.193], [4.944, 6.432, 6.678], [1.363, 0.512, 5.661], [7.68, 2.215, 9.233], [9.08, 6.127, 14.797], [7.773, 0.113, 7.906], [3.139, 0.241, 9.359], [8.379, 9.39, 5.735], [8.606, 3.649, 15.545], [7.14, 9.61, 6.792], [4.124, 10.233, 6.542], [3.674, 7.267, 7.313], [6.25, 0.448, 10.86], [10.28, 2.947, 6.142], [1.567, 4.025, 14.266], [8.872, 5.164, 16.078], [1.366, 8.421, 10.37], [6.685, 2.022, 10.491], [0.656, 1.624, 11.43], [0.056, 8.493, 7.198], [9.87, 8.713, 5.745], [4.949, 0.271, 11.866], [7.718, 5.758, 12.477], [2.069, 7.529, 11.554], [4.572, 9.509, 12.815], [1.892, 7.479, 14.085], [9.785, 8.851, 14.963], [9.252, 5.818, 6.195], [8.962, 2.128, 6.68], [5.659, 7.18, 13.634], [0.304, 0.19, 11.996], [9.746, 4.379, 5.551], [3.961, 7.389, 8.909], [6.796, 8.162, 7.456], [7.65, 5.815, 6.6], [4.055, 0.388, 8.036], [0.745, 3.134, 7.458], [0.256, 9.443, 10.924], [5.182, 6.746, 21.418], [8.719, 1.745, 19.328], [1.59, 0.632, 17.537], [5.244, 5.797, 17.469], [5.181, 2.862, 22.891], [7.109, 8.288, 18.759], [3.431, 4.158, 22.521], [2.682, 9.241, 14.147], [1.682, 2.862, 22.894], [6.933, 9.409, 22.519], [10.432, 0.379, 21.133], [6.931, 2.908, 20.937], [7.676, 5.664, 17.077], [5.184, 8.114, 22.889], [5.181, 0.054, 22.943], [3.092, 1.96, 17.18], [3.43, 2.907, 20.936], [1.67, 5.778, 17.275], [3.432, 9.408, 22.519], [5.911, 3.95, 16.662], [6.929, 4.158, 22.521], [10.326, 3.283, 18.866], [4.336, 9.694, 17.96], [3.57, 4.439, 17.096], [3.432, 0.38, 21.129], [5.248, 4.543, 19.073], [8.68, 6.744, 21.419], [10.435, 8.158, 20.933], [8.919, 0.992, 15.274], [10.338, 9.921, 17.265], [10.432, 9.406, 22.52], [1.699, 1.8, 19.312], [3.433, 5.63, 21.132], [8.752, 9.506, 19.098], [5.134, 1.94, 19.266], [1.681, 6.744, 21.417], [10.471, 1.965, 17.337], [1.59, 4.32, 18.769], [4.992, 1.54, 12.853], [8.682, 8.113, 22.89], [8.681, 0.055, 22.948], [6.749, 3.132, 18.823], [0.572, 7.565, 17.022], [4.923, 0.894, 15.82], [10.432, 2.906, 20.939], [8.717, 0.639, 17.645], [0.018, 8.437, 18.797], [3.403, 3.165, 18.827], [7.096, 9.922, 17.391], [5.183, 1.495, 21.418], [3.433, 8.157, 20.934], [1.681, 5.304, 22.944], [5.181, 5.304, 22.946], [4.337, 2.847, 15.768], [1.681, 1.494, 21.421], [8.683, 2.863, 22.894], [8.529, 4.254, 19.146], [6.119, 7.697, 17.069], [8.678, 5.304, 22.947], [6.93, 5.63, 21.131], [6.698, 9.59, 14.626], [6.935, 8.159, 20.933], [1.681, 8.112, 22.888], [6.934, 0.382, 21.131], [1.682, 0.053, 22.946], [3.354, 8.209, 18.86], [10.43, 4.158, 22.523], [10.009, 5.095, 17.329], [5.242, 7.194, 19.306], [8.7, 6.973, 19.135], [8.684, 1.495, 21.422], [10.429, 5.63, 21.133], [1.844, 9.829, 15.86], [8.667, 5.584, 18.344], [3.723, 0.404, 10.822], [8.556, 9.948, 14.218], [8.028, 8.034, 12.951], [5.431, 8.662, 13.964], [7.12, 3.096, 15.922], [1.467, 10.282, 13.045], [0.417, 8.89, 16.101], [1.62, 7.007, 19.3], [1.763, 9.577, 18.872], [1.923, 2.244, 10.997], [4.371, 8.714, 15.193], [3.006, 3.269, 14.44], [5.423, 9.727, 16.404], [7.25, 2.553, 11.949], [7.36, 2.104, 17.181], [1.685, 5.065, 12.973], [9.624, 2.5, 15.033]]}, "structure_after_r2SCAN": {"cell_angstrom": [10.5, 10.5, 28.0], "elements": "O O O O O O Si O O O O O Si Si O O Si O O Si O O Si Si O O O Si O Si Si O O O O O Si O O O Si O O Si Si Si O Si Si Si Si Si O O Si Si O O O O O Si O O Si O O O O O O O Hf O Hf Hf O Hf Hf Hf O Hf O O O O O O O Hf Hf O Hf Hf O O O O Hf O O O Hf O O O O Hf O O O O O Hf O O O Hf Hf Hf O Hf O O O Hf Hf O O O O O O O O O O Hf Hf O O O Hf O O Be O Ta O Be Be O Be O O Be O O Ta O O O Be", "tags": "1101110100001111010000111111010101100110101000101111100111111001100000012111212122221221212121112122112121121112211121111222212211221222212111221111111111111111111", "positions_angstrom": [[0.406, 3.341, 14.376], [3.488, 7.372, 17.433], [5.738, 10.232, 6.164], [5.236, 4.316, 12.515], [2.99, 3.312, 11.368], [2.36, 9.481, 9.469], [6.43, 6.566, 7.393], [1.444, 5.434, 15.592], [1.25, 0.537, 7.278], [0.655, 1.933, 5.157], [3.642, 8.702, 6.603], [6.142, 5.999, 8.914], [6.104, 3.058, 13.051], [5.031, 6.625, 9.905], [10.058, 1.331, 8.917], [5.894, 7.436, 11.041], [0.728, 7.141, 7.794], [2.241, 1.74, 9.338], [9.621, 7.134, 5.247], [8.644, 1.46, 8.132], [10.139, 5.967, 7.551], [3.02, 0.403, 5.485], [4.389, 3.994, 11.151], [8.911, 6.975, 13.317], [6.356, 3.197, 14.616], [9.34, 0.393, 12.643], [10.345, 7.078, 12.641], [1.454, 6.953, 12.866], [0.461, 9.756, 5.052], [6.677, 7.283, 12.477], [0.999, 1.764, 8.314], [4.147, 5.445, 10.5], [2.16, 6.698, 7.141], [0.817, 7.404, 9.374], [5.406, 3.056, 10.227], [4.944, 6.432, 6.678], [1.363, 0.512, 5.661], [7.719, 2.27, 9.233], [9.083, 6.6, 14.887], [7.773, 0.113, 7.906], [3.192, 0.338, 9.391], [8.379, 9.39, 5.735], [8.65, 4.115, 15.604], [7.14, 9.61, 6.792], [4.124, 10.233, 6.542], [3.674, 7.267, 7.313], [6.35, 0.628, 10.953], [10.28, 2.947, 6.142], [1.617, 4.393, 14.354], [8.892, 5.626, 16.156], [1.367, 8.545, 10.37], [6.765, 2.189, 10.537], [0.668, 1.784, 11.352], [0.056, 8.493, 7.198], [9.87, 8.713, 5.745], [5.016, 0.5, 11.914], [7.763, 6.034, 12.585], [2.102, 7.713, 11.562], [4.618, 9.768, 12.882], [1.976, 7.828, 14.128], [9.82, 9.307, 15.042], [9.252, 5.818, 6.195], [8.962, 2.128, 6.68], [5.693, 7.48, 13.686], [0.335, 0.361, 11.962], [9.746, 4.379, 5.551], [3.961, 7.389, 8.909], [6.796, 8.162, 7.456], [7.65, 5.815, 6.6], [4.055, 0.388, 8.036], [0.745, 3.134, 7.458], [0.26, 9.582, 10.925], [5.219, 7.342, 21.493], [8.767, 2.288, 19.4], [1.635, 1.13, 17.597], [5.304, 6.289, 17.503], [5.218, 3.458, 22.966], [7.144, 8.835, 18.843], [3.469, 4.754, 22.596], [2.731, 9.602, 14.226], [1.719, 3.459, 22.969], [6.97, 10.005, 22.594], [10.469, 0.975, 21.208], [6.969, 3.504, 21.012], [7.697, 6.118, 17.166], [5.222, 8.71, 22.964], [5.219, 0.65, 23.018], [3.158, 2.433, 17.259], [3.467, 3.503, 21.012], [1.721, 6.269, 17.309], [3.469, 10.005, 22.594], [5.953, 4.439, 16.661], [6.967, 4.754, 22.596], [10.366, 3.812, 18.928], [4.329, 10.176, 17.961], [3.626, 4.914, 17.165], [3.469, 0.976, 21.205], [5.346, 5.112, 19.118], [8.717, 7.34, 21.494], [10.472, 8.755, 21.008], [8.933, 1.443, 15.279], [10.371, 10.421, 17.318], [10.469, 10.002, 22.595], [1.738, 2.347, 19.369], [3.47, 6.227, 21.207], [8.798, 10.05, 19.174], [5.181, 2.509, 19.335], [1.719, 7.34, 21.492], [10.507, 2.467, 17.406], [1.627, 4.856, 18.821], [5.083, 1.778, 12.897], [8.72, 8.709, 22.965], [8.719, 0.651, 23.023], [6.809, 3.68, 18.89], [0.638, 8.068, 17.082], [4.937, 1.316, 15.826], [10.47, 3.502, 21.014], [8.753, 1.146, 17.738], [0.062, 8.954, 18.857], [3.429, 3.679, 18.884], [7.088, 10.471, 17.501], [5.22, 2.091, 21.494], [3.47, 8.754, 21.01], [1.719, 5.9, 23.02], [5.219, 5.9, 23.021], [4.402, 3.286, 15.841], [1.719, 2.09, 21.496], [8.72, 3.46, 22.969], [8.584, 4.797, 19.243], [6.205, 8.199, 17.147], [8.715, 5.9, 23.022], [6.968, 6.226, 21.207], [6.749, 9.935, 14.69], [6.973, 8.755, 21.009], [1.719, 8.709, 22.963], [6.972, 0.978, 21.206], [1.72, 0.65, 23.022], [3.392, 8.716, 18.927], [10.468, 4.754, 22.598], [10.035, 5.604, 17.393], [5.273, 7.771, 19.383], [8.735, 7.514, 19.184], [8.721, 2.092, 21.497], [10.467, 6.227, 21.208], [1.88, 10.298, 15.896], [8.706, 6.112, 18.422], [3.829, 0.587, 10.817], [8.593, 10.369, 14.273], [8.024, 8.346, 12.93], [5.485, 8.962, 14.046], [7.163, 3.551, 15.966], [1.521, 10.502, 13.002], [0.46, 9.396, 16.178], [1.655, 7.553, 19.375], [1.796, 10.109, 18.939], [1.958, 2.378, 10.962], [4.43, 9.079, 15.27], [3.056, 3.642, 14.522], [5.467, 10.169, 16.442], [7.323, 2.784, 11.98], [7.41, 2.619, 17.255], [1.751, 5.381, 13.037], [9.645, 2.94, 15.095]]}, "run_times": ["melt and quench of 2 cells with the learned potential PET-MAD, 64 runs (163 atoms): 3,108 to 7,064 s each on 4 vCPUs (AMD EPYC).", "r²SCAN relaxation, 128 runs (163 atoms): 104 to 1,560 s each on 16 vCPUs (AMD EPYC, Intel Xeon).", "HSE06 single point, 4 runs (163 atoms): 369 to 661 s each on 16 vCPUs (AMD EPYC, Intel Xeon)."]}